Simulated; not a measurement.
{"formula": "TiMn2", "space_group": "P6_3/mmc", "property": "relaxed structure and ground state", "method": {"name": "r²SCAN+rVV10", "program": "dft", "in_general": "The crystal is relaxed with density functional theory in a plane-wave PAW code, using r²SCAN+rVV10, with spin. That is r²SCAN, a meta-GGA functional, with the nonlocal rVV10 term for dispersion forces. DFT starts from a learned potential's guess (PET-MAD or PET-OMat) where that lies near the starting structure, and from the starting structure too where the guess goes far. A few collinear magnetic orders are tried wherever a moment survives, and the relaxation keeps the starting symmetry unless such an order lowers it. All this is at 0 K, for perfectly ordered crystals, without zero-point energy, spin–orbit coupling or a Hubbard U.", "caveats": ["In our tests, without rVV10, r²SCAN made most magnetic metals' net moments too large, a few by over half. A weak moment can be several times too large, and even a large one may not be real."]}, "notes": ["In our tests, without rVV10, r²SCAN made most magnetic metals' net moments too large, a few by over half. A weak moment can be several times too large, and even a large one may not be real."], "structure": {"cell": {"a": 4.956, "c": 7.867}, "sites": [["Ti", "4f", "1/3", "2/3", 0.069], ["Mn", "2a", 0, 0, 0], ["Mn", "6h", 0.8278, 0.6556, 0.25]], "relaxed_in": "r²SCAN+rVV10", "starting_structure": "a measured one from the Crystallography Open Database", "before_relaxation": {"space_group": "P6_3/mmc", "cell": {"a": 4.833, "c": 7.938}, "sites": [["Ti", "4f", "1/3", "2/3", 0.064], ["Mn", "2a", 0, 0, 0], ["Mn", "6h", 0.8279, 0.6558, 0.25]]}}, "values": {"volume_Å3_per_atom": 13.94, "density_g_per_cm3": 6.26, "formation_energy_eV_per_atom": -0.148, "cohesive_energy_eV_per_atom": 4.09, "band_gap_eV": 0.0, "magnetic_order": "antiferromagnetic", "net_spin_moment_μB_per_formula_unit": 0.0, "largest_atomic_spin_moment_μB": 2.76}, "measured": ["Measured at an unlisted temperature: a = 4.833 Å and c = 7.938 Å (Portugaliae physica 17, 173, 1986; COD 1523418). The relaxed volume is 4.2% larger. In the measured cell, the relaxed fractional coordinates put every atom within 0.04 Å of its measured place."], "notes_on_the_results": {"notes": ["Relaxed TiMn₂: space group P6_3/mmc, 12 atoms in the primitive cell, 13.94 Å³ per atom, 6.26 g/cm³", "Neighbours: Ti has 4 Ti (1 at 2.85 and 3 at 3.06 Å) and 12 Mn (6 at 2.86, 3 at 2.87 and 3 at 2.91 Å). Mn1 has 6 Mn at 2.46 Å and 6 Ti at 2.91 Å [icosahedron]. Mn2 has 6 Mn (2 at 2.40, 2 at 2.46 and 2 at 2.56 Å) and 6 Ti (4 at 2.86 and 2 at 2.87 Å) [icosahedron].", "Formation energy: −0.148 eV per atom, from ω-Ti (space group P6/mmm, lower in r²SCAN+rVV10 than its usual form) and antiferromagnetic δ-Mn (space group Im-3m, lower in r²SCAN+rVV10 than its usual form).", "Cohesive energy: 4.09 eV per atom, from free atoms. The elements' own are Ti 4.92, Mn 3.46. The calculated values leave out spin–orbit coupling, which lowers the cohesive energy of this crystal by 0.01 eV per atom, to 4.08. That estimate has only the changes in the elements' own cohesive energies.", "Magnetism: antiferromagnetic, with no net moment. Spins are opposed in 2/3 of the Mn2–Mn2 pairs at 2.40 Å and in all of the Mn1–Mn2 pairs at 2.46 Å. The moments within atomic spheres, whose radii are about 0.4 of each atom's shortest bond and so grow with it, are Ti ±0.46; Mn1 ±2.71; Mn2 ±2.76 and ±2.71 μB.", "This is the lowest state found from 40 collinear starts. On one structure close to the final one, rougher runs with fewer k-points give the states these energies in meV per Mn, by the share of pairs that are opposed: this order (2/3 of Mn2–Mn2 at 2.40 Å and all of Mn1–Mn2 at 2.46 Å), −43; none of Mn2–Mn2 at 2.40 Å and all of Mn1–Mn2 at 2.46 Å, 0; 2/3 of Mn2–Mn2 at 2.40 Å and 1/3 of Mn1–Mn2 at 2.46 Å, +51. With each relaxed and with the full k-points, this state lies 115 meV per Mn below the state whose large Mn spins are parallel. The list leaves out further states, from +54 up.", "This order strains the crystal by up to 1.6% and shifts atoms by up to 0.08 Å, which is averaged out in the structure above.", "In the relaxed state with parallel spins, an ion's moment is under half of its size here, so that difference isn't a coupling of the spins, and isn't counted as one.", "Band gap (r²SCAN+rVV10): none, so it is a metal. The density of states at the Fermi level, averaged over about 0.1 eV, is 0.56 per eV per atom."]}, "run_times": {"this_calculation": ["The learned potential PET-OMat, first guess at the structure, which DFT may not use (12 atoms): 8 s on 4 vCPUs (Intel Xeon).", "r²SCAN+rVV10 single point, 7 runs (12 atoms, spin-polarised): from 34 s (245 k-points, light settings) to 5.6 min (240 k-points, light settings) on 4 vCPUs (Intel Xeon), summing to 18 min.", "r²SCAN+rVV10 single point, 4 runs (spin-polarised, light settings): from 46 s (12 atoms, 320 k-points) to 28 min (24 atoms, 160 k-points) on 16 vCPUs, summing to 41 min.", "r²SCAN+rVV10 relaxation, 10 runs (spin-polarised): from 11 s (12 atoms, 320 k-points, 7 steps) to 2.9 min (12 atoms, 320 k-points, 11 steps) on 16 vCPUs, summing to 9.8 min.", "r²SCAN+rVV10 single point, 6 runs (12 atoms, light settings): from 8 s (320 k-points) to 33 s (320 k-points, spin-polarised) on 4 vCPUs (Intel Xeon), summing to 95 s.", "r²SCAN+rVV10 single point, 30 runs (spin-polarised): from 9 s to 62 s (both of those: 12 atoms, 320 k-points, light settings) on 16 vCPUs, summing to 13 min.", "r²SCAN+rVV10 single point with band energies (24 atoms, 280 k-points, bands at 150 k-points, spin-polarised): 56 s on 16 vCPUs (AMD EPYC).", "Together these used 19 vCPU-hours."]}}